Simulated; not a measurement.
{"property": "formation energy and charge levels of a defect in a 2D semiconductor or insulator", "host": "monolayer WSi₂N₄ (MoSi₂N₄ type (α₁))", "formula": "WSi2N4", "defect": "F on an inner site of N", "symbol": "F_N(inner)", "series": ["Atoms on an inner site of N, in monolayer WSi₂N₄, with what is put in changing", "Monolayers with F on the site of an anion, with the host changing"], "method": "Plane-wave PAW DFT in our DFT code, on a free-standing monolayer that repeats only in its plane, with no symmetry and no vibrations. r²SCAN+rVV10 made 85 rough relaxations in a cell of 112 sites at one k-point, from different sites, remade bonds, random moves and net spins, and from the lowest neutral shapes among 120 relaxations in a learned potential. The search had no starts from the learned potential PET-MAD. In 3,051 other cases its starts gave a neutral form over 0.1 eV (4% of a typical gap) below the other first starts' in 1.0%, and such a form of another defect in 2.4%. That test covered only neutral states. r²SCAN+rVV10 relaxed the lowest few at each charge in the main cell of 252 sites at Γ, and HSE06, which has no dispersion here, relaxed the lowest few of those, and each charge's shape at the next. r²SCAN+rVV10 also tried HSE06's lowest. rev-vdW-DF2 relaxed only r²SCAN+rVV10's lowest, or failing that HSE06's. Each of these three functionals has its own lattice, which is held. Forces were brought under 0.025 eV/Å. The charges from −2 to +2 were tried. The screened hybrid is a single point on HSE06's structure. It is r²SCAN with a share of exact exchange that follows the sheet's calculated screening, from 11% at short range to 100% at long range. Spin–orbit coupling is only in the values that name it, which are single points with any moment along the normal. Each listed charge's lowest state in the main cell was tested by our DFT code's search for lower electronic states. A charged cell is corrected to a lone defect by our own form of the dielectric-slab correction (after Komsa and others, Phys. Rev. X 4, 031044), with r²SCAN+rVV10's static polarisabilities and the far atoms' potentials.", "lab_check_and_known_error": "This kind missed its lab check for levels, sites and ionisation energies, and passed it for the type of doping. The levels were measured by tunnelling in Mo and W dichalcogenides on substrates, while these sheets are free, and are themselves uncertain by 0.1 to 0.35 eV. With spin–orbit shifts added, HSE06's one-electron levels missed 21 measured depths by 0.30 eV on average (14% of the gap, against a mark of 10%), mostly by being shallower, and ordered 87% of clearly different pairs rightly. Its charge transition levels missed 12 by 0.29 eV (15%), the screened hybrid's by 0.27 (14%), and both ordered only 55% rightly. HSE06 had the measured type of doping in 24 of 26 cases, and the site, shape or spin in 10 of 14, some of them measured on thicker crystals, and two hosts' ionisation energies missed by 3% on average. Before doubtful measurements were set aside those were 25 of 29, 10 of 15 and, for three hosts, 6%. No formation energy was checked against a measurement. In r²SCAN+rVV10, and mostly in Mo and W dichalcogenides, a cell about twice as large moved formation energies and levels by 0.02 eV on average (under 1% of the mean energy or gap), though a shallow carrier's can move by 0.2. In that functional VASP repeated 49 formation energies to 0.02 eV on average (0.7% of their mean size), and 99 levels to under 0.01 eV (0.3% of the gap). In 59 cases from across this kind, a search with three times the starts found an HSE06 state that was over 0.1 eV lower (4% of a typical gap) at 10 of 195 charges, by up to 0.85 eV, though at none in a Mo or W dichalcogenide.", "definitions": "A defect counts as named while its guests stay near their sites and no other atom leaves its own by most of a bond. Other defects of the same atoms, such as swaps, weren't searched in full. Charge transition levels are thermodynamic, between the lowest shapes and spins found at each charge, and include the weakly screened energy of charging a sheet in vacuum. Of the band gaps, only the screened hybrid's and G₀W₀'s have that energy too, so a level just beyond another method's edge (a negative depth) can be inside a free sheet's gap. The screened hybrid's depths can be a few tenths of an eV too large, as its gap is mostly wider than G₀W₀'s and lacks spin–orbit coupling. A substrate or a dielectric would narrow the gap, and make donors and acceptors shallower. A carrier spreads over the cell if its mean weight on the outer half of the atoms is over 60% of that on all. A charge that is only such a carrier isn't counted, and a method that doesn't hold a charge has no value for its levels. A defect that is positive at mid-gap acts as a donor, and one that is negative as an acceptor, while a neutral one may still be a deep trap. There two charges are given where a level lies within 0.1 eV, and a neutral defect's spread carrier counts as given up. The screening length is 2π times the in-plane polarisability. One-electron levels are Kohn–Sham eigenvalues above that method's valence band, aligned by the far atoms with no charge correction. They're among the ten bands on either side of the last filled one, less those that spread over the cell. Without spin or spin–orbit coupling each holds two electrons. HSE06's solid reservoirs have r²SCAN+rVV10's cells, which are scaled to its own minimum unless they hold layers, chains or molecules. In a limit that is rich in one of the host's elements, the monolayer sets the other's, and no further compound is considered. A method in which the monolayer is unstable against its elements has no such limits. Heights count from the bent sheet, and nearest atoms are in Å from the defect's middle, with z along the normal. Moments are Hirshfeld's. A small v is a vacancy.", "notes": ["In HSE06 the level to the charge -2 lies well inside the conduction band, and isn't listed."], "host_values": {"lattice_constants_Å": {"HSE06": [2.889], "r²SCAN+rVV10": [2.892], "rev-vdW-DF2": [2.907]}, "bonds_in_HSE06_Å": {"Si–N": [1.73, 1.74], "W–N": [2.08]}, "band_gap_eV": {"HSE06": 2.64, "screened hybrid": 3.26, "r²SCAN+rVV10": 2.24, "rev-vdW-DF2": 2.08, "r²SCAN+rVV10 with spin–orbit coupling": 2.23, "G₀W₀ from r²SCAN, on HSE06's structure": 3.07}, "valence_band_from_the_vacuum_eV": {"HSE06": -5.48, "screened hybrid": -5.79, "r²SCAN+rVV10": -5.22, "rev-vdW-DF2": -5.35, "r²SCAN+rVV10 with spin–orbit coupling": -5.22}, "static_screening_length_in_r²SCAN+rVV10_Å": 46.8, "formation_energy_eV_per_formula_unit": {"HSE06": -7.08, "r²SCAN+rVV10": -7.95, "rev-vdW-DF2": -7.24}}, "formation_energy_when_neutral_eV": {"from F₂ gas and N₂ gas": {"HSE06": 1.52, "r²SCAN+rVV10": 1.3, "rev-vdW-DF2": 1.14}}, "charge_with_the_Fermi_level_at_mid_gap": {"HSE06": "0", "screened hybrid": "0", "r²SCAN+rVV10": "0", "rev-vdW-DF2": "0"}, "charges_stable_within_the_gap": {"HSE06": [1, 0, -1], "screened hybrid": [1, 0, -1]}, "charge_transition_levels": [{"transition": "(+2/+1)", "from_the_vacuum_eV": {"HSE06": -5.91, "screened hybrid": -5.97, "r²SCAN+rVV10": -6.0, "rev-vdW-DF2": -6.11, "r²SCAN+rVV10 with spin–orbit coupling": -5.99}, "above_the_valence_band_eV": {"HSE06": -0.43, "screened hybrid": -0.18, "r²SCAN+rVV10": -0.78, "rev-vdW-DF2": -0.77, "r²SCAN+rVV10 with spin–orbit coupling": -0.78}, "below_the_conduction_band_eV": {"HSE06": 3.07, "screened hybrid": 3.44, "r²SCAN+rVV10": 3.02, "rev-vdW-DF2": 2.84, "r²SCAN+rVV10 with spin–orbit coupling": 3.0}}, {"transition": "(+1/0)", "from_the_vacuum_eV": {"HSE06": -4.58, "screened hybrid": -4.45, "r²SCAN+rVV10": -4.52, "rev-vdW-DF2": -5.02, "r²SCAN+rVV10 with spin–orbit coupling": -4.52}, "above_the_valence_band_eV": {"HSE06": 0.9, "screened hybrid": 1.34, "r²SCAN+rVV10": 0.7, "rev-vdW-DF2": 0.33, "r²SCAN+rVV10 with spin–orbit coupling": 0.7}, "below_the_conduction_band_eV": {"HSE06": 1.73, "screened hybrid": 1.92, "r²SCAN+rVV10": 1.54, "rev-vdW-DF2": 1.75, "r²SCAN+rVV10 with spin–orbit coupling": 1.53}}, {"transition": "(0/-1)", "from_the_vacuum_eV": {"HSE06": -3.08, "screened hybrid": -3.05, "r²SCAN+rVV10": -3.04, "rev-vdW-DF2": -3.29, "r²SCAN+rVV10 with spin–orbit coupling": -3.05}, "above_the_valence_band_eV": {"HSE06": 2.4, "screened hybrid": 2.75, "r²SCAN+rVV10": 2.18, "rev-vdW-DF2": 2.06, "r²SCAN+rVV10 with spin–orbit coupling": 2.17}, "below_the_conduction_band_eV": {"HSE06": 0.24, "screened hybrid": 0.51, "r²SCAN+rVV10": 0.06, "rev-vdW-DF2": 0.02, "r²SCAN+rVV10 with spin–orbit coupling": 0.06}}], "agreement_of_the_methods": "HSE06, r²SCAN+rVV10 and rev-vdW-DF2 agree on the sign of the formation energy from the elements, and span 0.38 eV, or 25% of the largest. HSE06, screened hybrid, r²SCAN+rVV10 and rev-vdW-DF2 agree on its charge at mid-gap. From the vacuum, the 4 functionals' (+2/+1) levels span 0.20 eV, or 8% of HSE06's gap. From the vacuum, the 4 functionals' (+1/0) levels span 0.57 eV, or 22% of HSE06's gap. From the vacuum, the 4 functionals' (0/-1) levels span 0.25 eV, or 9% of HSE06's gap.", "states": [{"charge": 2, "method": "HSE06", "net_spin_μB": 0, "structure": "One F lies 0.07 Å outwards from a site of N, with 3 W at 2.18 Å. From it, that site's other neighbours are 1 Si at 2.21 Å and 1 N at 2.56 Å.", "Bader_charges_e": ["F -0.79"], "one_electron_levels_in_the_gap_eV": {"HSE06": ["2.08: empty, 44% on W, 28% on N, 16% on Si, 12% on F", "2.30 (×2): empty, 67% on W, 27% on N", "2.58: empty, 46% on Si, 36% on N, 16% on W"], "r²SCAN+rVV10 with spin–orbit coupling": ["1.48 (×2): empty", "1.68 (×2): empty", "1.91 (×2): empty", "2.06 (×2): empty", "2.21 (×2): empty"]}, "charge_correction_eV": 4.54, "nearest_atoms": ["F 0.00 0.00 1.33", "W 0.00 -1.71 -0.04", "W -1.48 0.85 -0.04", "W 1.48 0.85 -0.04", "Si 0.00 0.00 3.54", "N 0.00 0.00 -1.23", "N 1.45 -0.84 3.51", "N 0.00 1.67 3.51", "N -1.45 -0.84 3.51", "N -1.43 -2.48 1.24", "N -1.43 2.48 1.24", "N 1.43 -2.48 1.24", "N 2.86 0.00 1.24", "N 1.43 2.48 1.24", "N -2.86 0.00 1.24"]}, {"charge": 1, "method": "HSE06", "net_spin_μB": 1, "structure": "One Si lies 1.14 Å outwards from a site of Si, with 3 N at 1.77 Å. One F lies on a site of N, with 3 W at 2.14 Å. From it, that site's other neighbours are 1 N at 2.50 Å. Those two sites are 1.74 Å apart, one above the other.", "largest_moments_μB": ["Si 0.66", "N 0.07", "N 0.07", "N 0.07"], "Bader_charges_e": ["Si +2.39", "F -0.74"], "one_electron_levels_in_the_gap_eV": {"HSE06": ["2.30: down, empty, 64% on Si, 31% on N, 5% on W"], "r²SCAN+rVV10 with spin–orbit coupling": ["1.92 (×4): empty", "1.97: empty", "2.12 (×2): empty"]}, "charge_correction_eV": 1.13, "nearest_atoms": ["Si 0.00 0.00 4.12", "F 0.00 0.00 1.27", "N 1.45 -0.83 3.53", "N 0.00 1.67 3.53", "N -1.45 -0.84 3.53", "W 0.00 -1.70 -0.03", "W 1.47 0.85 -0.03", "W -1.47 0.85 -0.03", "N 0.00 0.00 -1.23", "N -1.43 2.48 1.24", "N 1.43 2.48 1.24", "N 1.43 -2.48 1.24", "N 2.86 0.00 1.24", "N -2.86 0.00 1.24", "N -1.43 -2.48 1.24", "Si -1.44 2.48 2.99", "Si 2.87 0.00 2.99", "Si 1.44 2.48 2.99", "Si 1.43 -2.48 2.99", "Si -2.87 0.00 2.99", "Si -1.43 -2.48 2.99"], "next_states_found": [{"higher_by_eV": {"HSE06": 0.6}, "net_spin_μB": 1, "structure": "One F lies 0.39 Å outwards and 0.21 Å sideways from a site of N, with 1 Si at 1.74 Å and 3 W at 2.30 (×2) and 2.60 Å. From it, that site's other neighbours are 1 N at 2.91 Å."}]}, {"charge": 0, "method": "HSE06", "net_spin_μB": 0, "structure": "One Si lies 1.50 Å outwards from a site of Si, with 3 N at 1.93 Å. One F lies on a site of N, with 3 W at 2.14 Å. From it, that site's other neighbours are 1 N at 2.50 Å. Those two sites are 1.74 Å apart, one above the other.", "Bader_charges_e": ["Si +1.66", "F -0.73"], "one_electron_levels_in_the_gap_eV": {"HSE06": ["0.39: filled, 63% on Si, 31% on N, 5% on W"], "r²SCAN+rVV10 with spin–orbit coupling": ["0.52 (×2): filled", "2.04 (×4): empty", "2.22 (×2): empty"]}, "nearest_atoms": ["Si 0.00 0.00 4.49", "F 0.00 0.00 1.28", "N 0.00 1.68 3.55", "N 1.46 -0.84 3.55", "N -1.46 -0.84 3.55", "W 0.00 -1.70 -0.02", "W -1.47 0.85 -0.02", "W 1.47 0.85 -0.02", "N 0.00 0.00 -1.22", "Si 1.41 2.47 3.01", "Si -1.41 2.47 3.01", "Si 1.43 -2.45 3.01", "Si 2.84 -0.01 3.01", "Si -2.84 -0.01 3.01", "Si -1.43 -2.45 3.01", "N -1.43 -2.49 1.25", "N -1.44 2.48 1.25", "N 1.43 -2.49 1.25", "N 2.87 0.01 1.25", "N 1.44 2.48 1.25", "N -2.87 0.01 1.25"]}, {"charge": -1, "method": "HSE06", "net_spin_μB": 1, "structure": "One Si lies 1.49 Å outwards from a site of Si, with 3 N at 1.92 Å. One F lies 0.16 Å outwards and 0.30 Å sideways from a site of N, with 3 W at 2.09 (×2) and 2.53 Å. From it, that site's other neighbours are 1 N at 2.65 Å. Those two sites are 1.74 Å apart, one above the other.", "largest_moments_μB": ["W 0.63", "F 0.09", "W 0.05", "W 0.05"], "Bader_charges_e": ["Si +1.64", "F -0.75"], "one_electron_levels_in_the_gap_eV": {"HSE06": ["0.43: up, filled, 63% on Si, 31% on N, 5% on W", "1.18: up, filled, 61% on W, 24% on N, 11% on F", "0.44: down, filled, 63% on Si, 31% on N, 6% on W"], "r²SCAN+rVV10 with spin–orbit coupling": ["0.56 (×2): filled", "1.37: filled"]}, "charge_correction_eV": 1.22, "nearest_atoms": ["Si 0.09 0.05 4.48", "F -0.17 -0.10 1.41", "N 1.54 -0.79 3.56", "N 0.09 1.73 3.56", "N -1.40 -0.81 3.61", "W -1.38 0.88 0.01", "W 0.08 -1.63 0.01", "W 1.59 0.92 -0.08", "N 0.10 0.06 -1.22", "N -2.80 0.05 1.26", "N -1.36 -2.45 1.26", "Si 2.92 0.04 2.98", "Si 1.49 2.51 2.98", "Si -1.32 2.51 3.01", "Si 1.51 -2.40 3.01", "Si -2.76 0.03 3.02", "Si -1.36 -2.40 3.02", "N 2.96 0.06 1.23", "N 1.53 2.53 1.23", "N -1.35 2.54 1.26", "N 1.52 -2.44 1.26"]}], "lowest_neutral_shapes_of_the_search": [{"method": "r²SCAN+rVV10, roughly, in the small cell", "above_the_lowest_eV": 0.0, "net_spin_μB": 0, "structure": "One Si lies 1.50 Å outwards from a site of Si, with 3 N at 1.93 Å. One F lies on a site of N, with 3 W at 2.14 Å. From it, that site's other neighbours are 1 N at 2.52 Å. Those two sites are 1.73 Å apart, one above the other."}, {"method": "r²SCAN+rVV10, roughly, in the small cell", "above_the_lowest_eV": 0.48, "net_spin_μB": 0, "structure": "One F lies 0.62 Å outwards and 0.10 Å sideways from a site of N, with 1 Si at 1.62 Å and 2 W at 2.50 and 2.53 Å. From it, that site's other neighbours are 1 W at 2.64 Å and 1 N at 3.23 Å."}], "run_times": ["r²SCAN+rVV10 single point in our DFT code (112 atoms): 21 s on 4 vCPUs (AMD EPYC).", "r²SCAN+rVV10 rough relaxations of the search, up to eight in turn, in our DFT code, 19 runs (112 atoms): 47 to 2,807 s each on 4 vCPUs (AMD EPYC 9755).", "relaxations with a learned potential, and not DFT (112 atoms): 5 s on one shared H100.", "r²SCAN+rVV10 single point in our DFT code, 7 runs (252 atoms): 49 to 256 s each on 16 vCPUs (AMD EPYC, AMD EPYC 9755, Intel Xeon 6975P-C).", "r²SCAN+rVV10 relaxation in our DFT code, 8 runs (252 atoms): 139 to 646 s each on 16 vCPUs (AMD EPYC 9755, Intel Xeon 6975P-C, Intel Xeon Platinum 8488C).", "HSE06 single point in our DFT code (252 atoms): 15 s on one H200.", "HSE06 relaxation in our DFT code, 13 runs (252 atoms): 18 to 54 s each on one H100.", "HSE06 search for a lower electronic state in our DFT code, 5 runs (252 atoms): 46 to 90 s each on one H100.", "r²SCAN+rVV10 search for a lower electronic state in our DFT code, 5 runs (252 atoms): 476 to 1,356 s each on 16 vCPUs (AMD EPYC 9755, Intel Xeon 6975P-C, Intel Xeon Platinum 8375C).", "screened hybrid single point in our DFT code (252 atoms): 31 s on one H200.", "screened hybrid single point with a search for a lower electronic state in our DFT code, 5 runs (252 atoms): 48 to 180 s each on one H100.", "rev-vdW-DF2 single point in our DFT code (252 atoms): 57 s on 16 vCPUs (AMD EPYC).", "rev-vdW-DF2 relaxation with a search for a lower electronic state in our DFT code, 5 runs (252 atoms): 167 to 576 s each on 16 vCPUs (AMD EPYC 9755, Intel Xeon Platinum 8488C).", "r²SCAN+rVV10 spin–orbit single point in our DFT code (252 atoms): 18 s on one H200.", "r²SCAN+rVV10 spin–orbit single point with a search for a lower electronic state in our DFT code, 5 runs (252 atoms): 26 to 58 s each on one H100."]}